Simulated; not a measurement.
{"series": "The resistance of the Σ73 (981)[-111] symmetric tilt boundary in cubic conductors", "what_changes": "the conductor, and with it any crystal structure and the boundary's lowest form, such as which element lies on its plane", "about": "These values are gathered from the members' own records, and the series may have further members that aren't given here. A pair of members is compared in the methods that have both. The methods disagree on it if two put it in opposite orders, each by more than any stated margin, and it's otherwise too close to tell if one is within that margin. Signs are counted likewise. A percentage is null where the mean size is within the margin. Agreement between methods doesn't show that they're right.", "quantities": [{"quantity": "the specific resistance at 300 K, in fΩ m²", "methods_and_checks": [{"for": ["Cu (fcc)", "Al (fcc)", "Mo (bcc)"], "about": "Landauer transmission from plane-wave DFT, in r²SCAN, PBEsol and LAK (the meta-GGA of Lebeda, Aschebrock and Kümmel), across one flat, ordered boundary that r²SCAN relaxed from potentials' proposals. The resistance leaves out the perfect crystals' ballistic one. This method missed its lab check. As a share of what measured polycrystals show for each boundary crossed, which is itself uncertain by up to twofold, the median resistance of clean coincidence boundaries was about 90% in Al, 20% in Cu and 20% in Ni. Against less certain measurements it was about 50% in Au and 80% in Mo. Aluminium's coherent twin resisted 9 times as much as in its one measurement, in each of two programs. Earlier studies by this method missed too, as real boundaries in bulk metals resisted more than the calculated ones."}, {"for": ["Ir (fcc)", "W (bcc)"], "about": "Landauer transmission from plane-wave DFT, in r²SCAN, PBEsol, LAK (the meta-GGA of Lebeda, Aschebrock and Kümmel) and PBEsol+SOC (with spin–orbit coupling), across one flat, ordered boundary that r²SCAN relaxed from potentials' proposals. The resistance leaves out the perfect crystals' ballistic one. This method missed its lab check. As a share of what measured polycrystals show for each boundary crossed, which is itself uncertain by up to twofold, the median resistance of clean coincidence boundaries was about 90% in Al, 20% in Cu and 20% in Ni. Against less certain measurements it was about 50% in Au and 80% in Mo. Aluminium's coherent twin resisted 9 times as much as in its one measurement, in each of two programs. Earlier studies by this method missed too, as real boundaries in bulk metals resisted more than the calculated ones."}], "members": [{"member": "Cu (fcc)", "note": "Its disturbed atoms lie in separate layers, or spread over more than 9 Å, so it may include a fault beside the named boundary, and its values are those of the whole. Few or none of the search's random starts led straight to this form, so a lower one may well exist. The bicrystal in which it was searched was distorted even in its grains' middles, so thicker grains may have another form. An atom moved by 0.2 Å in the last relaxation, so this form differs from the bicrystal's.", "r²SCAN": 0.0554, "PBEsol": 0.0554, "LAK": 0.0565}, {"member": "Al (fcc)", "note": "Few or none of the search's random starts led straight to this form, so a lower one may well exist. A lower candidate was set aside, since its grains had distorted to their middles or its relaxation hadn't ended. The bicrystal in which it was searched was distorted even in its grains' middles, so thicker grains may have another form.", "r²SCAN": 0.23, "PBEsol": 0.209, "LAK": 0.231}, {"member": "Ir (fcc)", "note": "A lower candidate was set aside, since its grains had distorted to their middles or its relaxation hadn't ended. In the transmission's longer slab r²SCAN leaves a force of 0.12 eV/Å on a relaxed atom.", "r²SCAN": 0.385, "PBEsol": 0.379, "LAK": 0.401, "PBEsol+SOC": 0.422}, {"member": "Mo (bcc)", "r²SCAN": 0.5, "PBEsol": 0.476, "LAK": 0.53}, {"member": "W (bcc)", "r²SCAN": 0.853, "PBEsol": 0.78, "LAK": 1.04, "PBEsol+SOC": 0.876}], "agreement": {"margin": 0.02, "all methods": {"on_each_member's_sign": {"agree": 5, "disagree": 0}, "on_each_pair's_order": {"agree": 10, "disagree": 0}}, "PBEsol against r²SCAN": {"on_each_member's_sign": {"agree": 5, "disagree": 0}, "on_each_pair's_order": {"agree": 10, "disagree": 0}, "mean_difference": -0.0248, "mean_absolute_difference_as_percent_of_the_mean_size": 6.1, "mean_absolute_difference_in_changes_between_members_as_percent_of_their_mean_size": 8.8}, "LAK against r²SCAN": {"on_each_member's_sign": {"agree": 5, "disagree": 0}, "on_each_pair's_order": {"agree": 10, "disagree": 0}, "mean_difference": 0.047, "mean_absolute_difference_as_percent_of_the_mean_size": 11.6, "mean_absolute_difference_in_changes_between_members_as_percent_of_their_mean_size": 21.5}, "PBEsol+SOC against r²SCAN": {"on_each_member's_sign": {"agree": 2, "disagree": 0}, "on_each_pair's_order": {"agree": 1, "disagree": 0}, "mean_difference": 0.03, "mean_absolute_difference_as_percent_of_the_mean_size": 4.8, "mean_absolute_difference_in_changes_between_members_as_percent_of_their_mean_size": 3.0}}}]}